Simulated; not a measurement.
{"formula": "YMgPd4", "space_group": "F-43m", "property": "orbital make-up of the electronic states", "method": {"name": "r²SCAN, with Löwdin's projections of the states", "program": "our DFT code", "known_error": "In our tests on 61 crystals, our DFT code and VASP agreed within 0.05 eV on a centre and 1 point on a share nine times in ten, but another choice of orbitals often changes a share by 10 to 60% of itself, and typically moves a centre by 0.1 eV, or by 0.3 for an early metal's d and 0.7 for a metal's p."}, "notes": ["Our DFT code projects the states on free atoms' orbitals, made orthogonal by Löwdin's method, and our own script averages over energy, so counts and shares are approximate.", "A shell's centre is the mean energy of the middle 80% of its filled states, over all its element's atoms, and its marks are the means around their 10% and 90% points. Its count includes its share of the bonds, so a formally empty shell has one too.", "Energies are from the Fermi level, and states are counted down to −12 eV, or −17 for Y 4d. A shell may have gaps between its marks, so its centre is a mean and needn't be a level. Weight in a distant band can pull a mark far out, and the centre too.", "Densities of states are of both spins, and are converged to about 5%, except beside narrow peaks and in dips. Those at the Fermi level are averaged over about 0.1 eV, so beside a steep edge they take in its tail.", "The rest of the states lies in shells that aren't named, such as most elements' outer s, or in no orbital, as between the atoms. Most metals' empty p shells aren't projected on, so their neighbours' counts and shares take in part of that weight.", "The d shell of Y is wide enough to take in part of the neighbours' states, so its weight in the filled states and at the Fermi level can be too high."], "values": {"filled_shells": {"Y 4d": {"electrons_per_atom": 2.1, "centre_eV": -2.43, "lower_mark_eV": -4.7, "upper_mark_eV": -0.4}, "Pd 4d": {"electrons_per_atom": 9.4, "centre_eV": -2.95, "lower_mark_eV": -4.6, "upper_mark_eV": -1.2}}, "states_at_the_fermi_level_per_eV_per_atom": 0.41, "mean_states_per_eV_per_atom_in_ranges_from_the_fermi_level": {"−1.5 to 0 eV": 0.76, "−0.3 to 0 eV": 0.5, "0 to 0.3 eV": 0.32, "0 to 1.5 eV": 0.42}, "shares_at_the_fermi_level_percent": {"Pd 4d": 67, "Y 4d": 13, "the rest": 20}, "states_at_the_fermi_level_per_eV_per_atom_of_its_element": {"Y 4d": 0.32, "Pd 4d": 0.41}}, "structure": {"cell": {"a": 7.522}, "sites": [["Y", "4a", 0, 0, 0], ["Mg", "4c", 0.25, 0.25, 0.25], ["Pd", "16e", 0.6244, 0.6244, 0.6244]], "relaxed_in": "r²SCAN", "starting_structure": "a calculated one from the Alexandria database"}, "ground_state": {"method": "r²SCAN", "program": "our DFT code", "energy_above_hull_meV_per_atom": 129, "magnetic_order": "none"}, "repeats": [{"of": "the analysis of the shells", "report": ["Our own script projected VASP's r²SCAN states of our DFT code's structure on free atoms' orbitals, made orthogonal by Löwdin's method, so counts and shares are approximate.", "Filled states per atom, of the shells that this analysis covers, with their centre, and in brackets their mean energies around the 10% and the 90% mark: Y 4d, 2.1 electrons at −2.45 eV (−4.66 to −0.36); Pd 4d, 9.3 electrons at −2.95 eV (−4.65 to −1.16).", "Energies are from the Fermi level, and states are counted down to −12 eV, or −17 for Y 4d. A shell may have gaps between its marks, and a little weight in a distant band can pull either one far out. The d shell of Y is wide enough to take in part of its neighbours' states, so its count can be too high."]}, {"of": "the analysis of the Fermi level", "report": ["Our own script projected VASP's r²SCAN states of our DFT code's structure on free atoms' orbitals, made orthogonal by Löwdin's method, so counts and shares are approximate.", "States at the Fermi level, per eV and per atom of each element: Y 4d 0.323 and Pd 4d 0.417. So the states there are 13% Y 4d, 67% Pd 4d and 20% in other orbitals. The d shell of Y is wide enough to take in part of its neighbours' states, so its share can be too high.", "All the states, of both spins, per eV and atom: 0.416 at the Fermi level. Below it they average 0.495 over 0.3 eV and 0.766 over 1.5 eV, and above it 0.325 and 0.419.", "Within 1.5 eV of the Fermi level, and averaged over about 0.1 eV, that density is highest (1.27) at −1.30 eV. It is lowest (0.25) at +0.30 eV."]}], "notes_on_the_results": {"notes": ["Within 1.5 eV of the Fermi level the density of states, per eV and atom and averaged over about 0.1 eV, is highest (1.28) at −1.30 eV. Within 1.5 eV of the Fermi level it is lowest (0.25) at +0.30 eV."]}, "run_times": {"this_property": ["Our DFT code, r²SCAN single point with density of states (6 atoms, 8×8×8 k-mesh, 15×15×15 k-mesh for the density of states): 38 s on 4 vCPUs (Intel Xeon)."]}}